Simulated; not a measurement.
{"formula": "Sc3MnPd12", "space_group": "P4/mmm", "property": "magnetic moments under pressure", "method": {"name": "r²SCAN, from cells of slightly less and more volume with the shape and atoms relaxed, at 0 K", "program": "dft", "known_error": "In our tests of r²SCAN on three strongly magnetic metals, the net moment's fall with pressure was within 12% of the measured one in two of them, but three times too small in YFe₂, and in 29 crystals whose d ln m/d ln V was 1 or more, another meta-GGA found no magnetic order in half, and typically differed by a factor of two in the rest."}, "notes": ["The remaining notes are on the crystal's structure and ground state.", "r²SCAN can give a metal moments that are too large, or that the real one lacks, and can choose the wrong order."], "caution": "The crystal's structure or ground state is in some doubt; see the notes after the results.", "structure": {"cell": {"a": 3.958, "c": 15.817}, "sites": [["Sc", "1a", 0, 0, 0], ["Sc", "2g", 0, 0, 0.2525], ["Mn", "1b", 0, 0, 0.5], ["Pd", "1c", 0.5, 0.5, 0], ["Pd", "1d", 0.5, 0.5, 0.5], ["Pd", "2h", 0.5, 0.5, 0.252], ["Pd", "4i", 0, 0.5, 0.1261], ["Pd", "4i", 0, 0.5, 0.3781]], "relaxed_in": "r²SCAN", "starting_structure": "a calculated one from the Alexandria database"}, "values": {"log_moment_slope_with_log_volume": 0.3, "hydrostatic_bulk_modulus_GPa": 159}, "ground_state": {"method": "r²SCAN", "program": "dft", "energy_above_hull_meV_per_atom": 6, "magnetic_order": "ferromagnetic", "kind_of_order_is_decided_in_this_method": false}, "notes_on_the_results": {"notes": ["With 2% less and more volume (steps of 0.02 in ln V), and the shape and atoms relaxed, in the same magnetic order, the pressure changes by +3.34 and −3.02 GPa, which is a bulk modulus of 159 GPa. Each 1% of volume changes a by 0.33% and c by 0.33%.", "The integral of the spin density's size, which is 0.33 μB per atom, changes by −0.62% when squeezed and by +0.58% when stretched, so d ln m/d ln V is 0.30. The net moment changes by −0.041 and +0.038 μB per formula unit.", "The remaining notes are on the crystal's structure and ground state.", "The magnetic order is undecided, since the lowest states are too close to rank with confidence."]}, "run_times": {"this_property": ["r²SCAN relaxation in a fixed cell, 7 runs (16 atoms, 392 k-points, spin-polarised): from 36 s (1 step) to 72 s (3 steps) on 16 vCPUs (Intel Xeon), summing to 6.7 min."]}}